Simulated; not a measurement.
{"formula": "ScInO3", "space_group": "R-3", "property": "point defect", "of": {"defect": "Sn on In's site"}, "method": {"name": "HSE06 supercell at one k-point, with the atoms held where r²SCAN left them after a search in PBEsol, and corrected for its size", "program": "VASP 6.6.1, with our DFT code for the band gap and the permittivities, and pydefect 0.10.1 for the correction", "known_error": "Twenty donors' levels were 0.13 eV from measured ones on average, but the eight deeper than 0.1 eV were 0.3 off and the worst 1.2."}, "notes": ["Charges from +1 to −1 were calculated, in a supercell of 60 atoms whose images lie 9.6 Å apart. There, at one mean-value k-point, away from Γ, VASP relaxed eleven defect structures with PBEsol, and then, with r²SCAN, the best at each charge that the defect held. A relaxation stops, often at its first step in the second functional, once it is predicted to gain under 4 meV more in the first or 8 meV in the second, and that gain is counted. One that runs out of steps may have up to 50 meV left. The size correction (after Kumagai and Oba) uses a static permittivity of 14.4 to 16.0 by axis.", "Only the nearest neighbours are listed, so longer bonds may be left out.", "The remaining notes are on the crystal's structure and ground state.", "The gap in r²SCAN is typically 20 to 30% too narrow, by our tests."], "caution": "Some of these results are doubtful; see the notes after them.", "structure": {"cell": {"a": 5.418, "c": 14.408}, "sites": [["Sc", "6c", 0, 0, 0.1455], ["In", "6c", 0, 0, 0.3579], ["O", "18f", 0.0082, 0.3029, 0.7519]], "relaxed_in": "r²SCAN", "starting_structure": "a calculated one from the Open Quantum Materials Database"}, "values": {"host_band_gap_eV": 4.88, "stable_charges": null, "transition_levels": [{"charges": "+1/-1", "above_valence_band_eV": null, "below_conduction_band_eV": null}]}, "ground_state": {"method": "r²SCAN", "program": "our DFT code", "energy_above_hull_meV_per_atom": 37, "magnetic_order": "none"}, "notes_on_the_results": {"notes": ["VASP then ran HSE06 on four of the defect's structures and on the perfect cell, with the atoms held. Those are the states that were stable in r²SCAN or might become so, and the hybrid hasn't tested any other charge. The valence-band top is the perfect cell's highest level, moved by r²SCAN's step from its k-point to the true top, and the gap of 4.9 eV is HSE06's by our DFT code.", "As the Fermi level rises through the gap, the defect's charge seems to go from +1 to −1. (+1/−1) isn't settled: at a charge of 0, the study in r²SCAN, with self-interaction taken out, traps its electron, and the hybrid binds it less than that study does, and by under 0.6 eV if at all, on a structure from that study. Whatever that state's energy, the charges +1 and −1 cross 4.37 eV above the valence-band top and 0.50 eV below the conduction-band bottom, so the donor level is at least that deep. The charge of −1 may not be stable at all, since the state at a charge of 0 may lie lower.", "Counting from the valence-band top, the study from r²SCAN's energies, in the same gap, has (+1/0) at 4.24 eV; (0/−1) at 4.43 eV. That study's energy at a charge of 0 isn't plain r²SCAN's, whose self-interaction tends to spread a carrier. The trapped electron's energy is taken from its orbital, as calculated in the same structure without that carrier. Not all of that study's levels are settled.", "At a charge of +1, it has 6 O at 2.05 to 2.15 Å, where In had 6 O at 2.13 to 2.26 Å. At a charge of −1, it has 6 O at 2.31 to 2.48 Å, where In had 6 O at 2.13 to 2.26 Å.", "With self-interaction taken out, the study in r²SCAN traps an electron 0.63 eV from the conduction-band bottom, at a charge of 0. Methods can differ by half an eV or more on such a carrier, even on one structure.", "These further numbers aren't settled. A state at a charge of 0 isn't counted, since a carrier is bound less than in r²SCAN with its self-interaction taken out. If it is counted, then by HSE06's own states, at +1, 0 and −1, the metastable (+1/0) lies 0.14 eV below the conduction-band bottom.", "HSE06 often makes so wide a gap too narrow, by a few tenths of an eV or, in the widest, by over 2 eV, so levels may lie further from one edge or both than is given, and one just inside the true gap may be missed."]}, "run_times": {"this_property": ["Our DFT code, r²SCAN single point (10 atoms, 98 k-points): 6 s on 4 vCPUs (Intel Xeon 6975P-C).", "Our DFT code, HSE06 single point with band energies (10 atoms, 50 k-points, bands at 2 k-points): 25 s on 16 vCPUs (AMD EPYC).", "Our DFT code, r²SCAN single point with band energies (10 atoms, 196 k-points, bands at 4 k-points): 4 s on 4 vCPUs (AMD EPYC 9R45).", "Our DFT code, r²SCAN DFPT Γ-point phonons, permittivity and Born charges with their ground state (10 atoms, 98 k-points, further k-points of its own for the field's response): 34 s on 4 vCPUs (Intel Xeon Platinum 8488C).", "pydefect, finite-size charge corrections, 18 runs: 2 to 3 s each on 4 vCPUs (AMD EPYC), summing to 41 s.", "Its runs, timed or not, include those on the perfect crystal, and the semilocal search for the defect's structures."]}}